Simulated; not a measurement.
{"step": "CH2* → CH* + H*", "face": "β-Mo₂N(001)", "about": "Part of a network of reactions for the thermal atomic layer deposition of Mo2N on itself. The slab was cut from the crystal at rev-vdW-DF2's lattice (a = 4.244, c = 7.987 Å), and is 10.3 Å thick, with its lowest 67% of atoms held and Mo and N outermost. In rev-vdW-DF2 it had the lowest surface energy of 12 endings with the film's own formula, of 8 low-index faces that aren't polar, each in its smallest cell. In rev-vdW-DF2's tests of this slab with Cl, CO and an adatom, a finer k-mesh than the energies' moved an energy of adsorption by up to 0.03 eV (1.3%), a wider cell (where the site was the same) by 0.01 eV (0.4%), and more held layers by 0.01 eV (0.6%), where the percentages are of those energies' mean size. In rev-vdW-DF2 3.5% of the bulk crystal's phonon modes are imaginary, down to 125i cm⁻¹, so it may distort, though this slab didn't. By that functional's static energies this ending would take up more N wherever the film is stable, so a lone fragment here binds to a face that would probably be partly covered. Vibrations are taken on a rigid slab, so by the reduced mass the stretch of a bond to one of its N, other than H's, can be a quarter or more too low. The film is taken to be this form of the crystal, though it may grow in another, or be amorphous.", "method": "Plane-wave PAW DFT in our DFT code. rev-vdW-DF2 made the structures and vibrations, from starts that learned potentials proposed, and r²SCAN+rVV10, optB88-vdW and RPBE are single points on those structures. optB88-vdW is close kin to rev-vdW-DF2, so their agreement shows little, and RPBE has no dispersion, so it binds large fragments too weakly. A star marks what is adsorbed. Each fragment is alone in its cell on a clean face, where a film that grows is crowded and rough. Energies are electronic, with no zero-point energy unless they say so. The slab is Mo72N36, with its lowest 72 atoms held, in a cell of 1.08 nm² by 25 Å, with a dipole correction. Its k-mesh is 2×2 shifted for structures and 3×3 shifted for energies, which are extrapolated from a Gaussian smearing of 0.2 eV. Each energy had a search for lower electronic states. rev-vdW-DF2's also tested for a magnet, and the other methods have spin only where it found one. Wavenumbers are with the slab held still, so by the reduced mass the stretch of a bond to one of its atoms is too low, by up to about half where that atom is much the lighter. Reactants and products are each at their lowest found, and apart, from runs that aren't among those timed here. Atoms count as bonded within 1.22 times the sum of their covalent radii plus 0.1 Å, and hollows of different stacking aren't told apart.", "search": "The learned potential PET-MAD began 18 scans and 40 guesses with the bonds half made, and refined the lowest, which it also tried at 24 other places. Another learned potential climbed from 32 copies of the lowest tops. DFT tried 2 of the lowest paths, and a lower one may exist. Moves between sites and conformers are taken to be faster than the step. One calculator jumped between all these structures, which is the likely cause of any warning on its trajectory's energy.", "known_errors": ["Against 15 barriers of small molecules on Ru, Rh, Ir and NiAl, derived from measurements (three are those of functionals that match molecular beams, one of them RPBE), the mean absolute error was 0.41 eV (46% of the mean size) in rev-vdW-DF2, 0.50 (55%) in r²SCAN+rVV10, 0.35 (39%) in optB88-vdW and 0.16 (18%) in RPBE. On average rev-vdW-DF2 put the 7 from the gas 0.56 eV (77%) too low, the 5 splittings on the surface 0.29 eV (31%) too low and the 3 recombinations 0.28 eV (22%) too high. In rev-vdW-DF2, 29 differences between them of over 0.2 eV (0.87 on average) were 58% off, and 86% had the right sign. So rev-vdW-DF2 missed our pass mark (0.2 eV and 25%, with differences under 50% off and 85% right in sign). RPBE met it. Trends between faces are barely tested. No measured case had a halogen, a precursor or a large ligand, or was on Mo or a silicide.", "A random 162 steps were searched again on PET-MAD alone, about three times as hard and from another seed. In rev-vdW-DF2 its top was over 0.1 eV lower (about 14% of a typical barrier) in 24, and that much higher in 11. Only 10 of the lower ones were converged saddles that lead to the products, and those were at most 0.5 eV lower.", "As a test of the program alone, VASP made r²SCAN+rVV10 single points on the same structures for 1099 steps of smaller fragments without spin. Its barriers differed from our DFT code's by a mean 0.004 eV (0.6% of their mean size), and by at most 0.03."], "outcome": "The top is a saddle that was converged on DFT's forces, with a negative curvature along its mode. DFT relaxations from its two sides gave the structures before and after it. Those could stop at 0.05 eV/Å, so either may be a shelf and no true minimum.", "top_above_the_reactants_eV": {"rev-vdW-DF2": 0.08, "r²SCAN+rVV10": 0.08, "optB88-vdW": 0.1, "RPBE": 0.08, "range": "0.02 eV, of values near zero (0.02 eV without RPBE)"}, "reaction_energy_eV": {"rev-vdW-DF2": -0.59, "r²SCAN+rVV10": -0.54, "optB88-vdW": -0.54, "RPBE": -0.53, "range": "0.06 eV, 11% of their mean size (0.05 eV without RPBE)", "signs": "agree"}, "rates": {"about": "By transition-state theory, at kT/h over the highest in free energy of the top and the two sides, with no tunnelling, diffusion or count of equivalent paths. Where two fragments meet, a constant is per site, and is to be multiplied by both coverages. The adsorbate's atoms vibrate harmonically on a rigid slab, with imaginary modes and those under 50 cm⁻¹ raised to that, which understates the entropy of what is loosely bound.", "°C": [200, 300, 400], "forward": {"rev-vdW-DF2_zero_point_change_to_the_top_eV": -0.06, "rev-vdW-DF2_prefactor_over_the_top_at_300_°C_per_s": "5.8e+12", "log10_rate_constant_per_s": {"rev-vdW-DF2": [12.5, 12.6, 12.6], "r²SCAN+rVV10": [12.5, 12.6, 12.6], "optB88-vdW": [12.3, 12.4, 12.5], "RPBE": [12.5, 12.5, 12.6], "range": [0.2, 0.2, 0.1], "range_without_RPBE": [0.2, 0.2, 0.1]}}, "backward": {"rev-vdW-DF2_zero_point_change_to_the_top_eV": 0.05, "rev-vdW-DF2_prefactor_over_the_top_at_300_°C_per_s": "6.9e+12", "log10_rate_constant_per_s": {"rev-vdW-DF2": [5.2, 6.6, 7.5], "r²SCAN+rVV10": [5.7, 6.9, 7.8], "optB88-vdW": [5.5, 6.8, 7.7], "RPBE": [5.7, 7.0, 7.9], "range": [0.5, 0.4, 0.4], "range_without_RPBE": [0.5, 0.3, 0.3]}}}, "in_rev-vdW-DF2": {"apart": {"CH2*": "C to 4 Mo; H to 1 Mo", "CH*": "C to 4 Mo", "H*": "H to 4 Mo"}, "along_the_path": {"before": {"eV_against_the_top_on_the_structures_mesh": -0.08, "parting_C1–H2_Å": 1.2, "bonded": "C to 4 Mo; H to 1 Mo"}, "top": {"eV_against_the_top_on_the_structures_mesh": 0.0, "parting_C1–H2_Å": 1.48, "bonded": "C to 4 Mo; H to 1 Mo"}, "after": {"eV_against_the_top_on_the_structures_mesh": -0.47, "parting_C1–H2_Å": 2.54, "bonded": "C to 4 Mo; H to 1 Mo"}}, "at_the_top": {"bonds_to_the_slab_Å": {"C1–Mo(s)": [2.21, 2.24, 2.24, 2.46], "H2–Mo(s)": [1.78]}, "own_bonds_Å": {"C1–H3": 1.11}, "bader_charge_e": -0.95, "bader_charges_e": {"C1": -0.85, "H2": -0.13, "H3": 0.03}, "work_function_eV": {"clean": 4.15, "with_it": 4.11}, "d_band_centre_of_the_bonded_atoms_when_clean_eV": -0.3, "largest_move_of_a_slab_atom_Å": 0.18, "wavenumbers_cm-1": "785i 342 393 496 615 756 984 1707 2849", "structure_Å": "C1 0.00 0.00 0.85; H2 -0.97 -0.96 1.42; H3 0.26 0.25 1.91; Mo(s) -1.34 -1.34 -0.28; Mo(s) 1.54 1.53 -0.30; Mo(s) -1.28 1.48 -0.24; Mo(s) 1.47 -1.28 -0.24"}}, "run_times": ["a search for a fragment's poses with the learned potential PET-MAD (111 atoms): 170 s on 16 vCPUs (AMD EPYC).", "a search for a step's saddles with the learned potential PET-MAD (111 atoms): 479 s on 16 vCPUs (AMD EPYC).", "rev-vdW-DF2 search for a saddle and its ends in our DFT code, with the learned potential PET-MAD choosing the steps (111 atoms): 1,719 s on 16 vCPUs (Intel Xeon).", "rev-vdW-DF2 relaxation of a slab in our DFT code (108 atoms): 56 s on 16 vCPUs (AMD EPYC).", "rev-vdW-DF2 single point on a slab in our DFT code, with a search for lower electronic states, 3 runs (108 to 111 atoms): 35 to 1,807 s each on 16 vCPUs (AMD EPYC, Intel Xeon).", "r²SCAN+rVV10 single point on a slab in our DFT code, with a search for lower electronic states, 2 runs (108 to 111 atoms): 332 to 379 s each on 16 vCPUs (Intel Xeon).", "optB88-vdW single point on a slab in our DFT code, with a search for lower electronic states, 2 runs (108 to 111 atoms): 107 to 247 s each on 16 vCPUs (AMD EPYC, Intel Xeon).", "RPBE single point on a slab in our DFT code, with a search for lower electronic states, 2 runs (108 to 111 atoms): 80 to 180 s each on 16 vCPUs (Intel Xeon).", "searches for saddles and their ends with a learned potential, and not DFT (111 atoms): 16 s on one shared H100.", "rev-vdW-DF2 force constants of an adsorbate by finite differences in our DFT code (111 atoms): 267 s on 16 vCPUs (AMD EPYC)."]}